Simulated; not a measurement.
{"formula": "Ti3SiN2", "space_group": "P6_3/mmc", "property": "electric field gradients and quadrupole couplings", "method": {"name": "r²SCAN", "program": "dft", "known_error": "In our tests on 74 crystals, 83 quadrupole couplings of various elements lay typically 10% from the measured ones, and within 25% four times in five, though small ones can be far off."}, "notes": ["The gradients are for atoms at rest. Vzz is the tensor's principal value of largest size. A coupling is the size of eQVzz/h, for the isotope's tabulated quadrupole moment Q (Stone, IAEA, INDC(NDS)-0833, 2021). A site's number counts its element's sites in the structure's order."], "caution": "Some of these results are doubtful; see the notes after them.", "values": {"sites": {"Ti1": {"Vzz_1e21_V_per_m2": -0.33, "asymmetry": 0.0, "isotope": "49Ti", "quadrupole_coupling_size_MHz": 2.0, "highest_NQR_line_MHz": 0.429}, "Ti2": {"Vzz_1e21_V_per_m2": 0.59, "asymmetry": 0.0, "isotope": "49Ti", "quadrupole_coupling_size_MHz": 3.54, "highest_NQR_line_MHz": 0.759}, "Si": {"Vzz_1e21_V_per_m2": -8.14, "asymmetry": 0.0}, "N": {"Vzz_1e21_V_per_m2": -0.14, "asymmetry": 0.0, "Vzz_axis": "along c", "isotope": "14N", "quadrupole_coupling_size_MHz": 0.067, "highest_NQR_line_MHz": 0.05}}}, "structure": {"cell": {"a": 2.97, "c": 17.755}, "sites": [["Ti", "2a", 0, 0, 0], ["Ti", "4f", "1/3", "2/3", 0.1366], ["Si", "2b", 0, 0, 0.25], ["N", "4f", "1/3", "2/3", 0.569]], "relaxed_in": "r²SCAN", "starting_structure": "a calculated one from the Open Quantum Materials Database"}, "ground_state": {"method": "r²SCAN", "program": "dft", "energy_above_hull_meV_per_atom": 42, "magnetic_order": "none"}, "notes_on_the_results": {"notes": ["By Löwdin's projections, N's p orbital along the axis of Vzz holds 1.43 electrons, and the two across it 1.42 each on average. These counts move charge from anions to cations, so they compare only between sites with like neighbours, and to about 0.03 electron. In our tests an imbalance of under 0.2 electron followed the gradient poorly.", "At Ti1, Ti2 and Si, a coarser mesh of k-points may change the gradient by up to a quarter, or by 0.04 × 10²¹ V/m² where it is small."]}, "run_times": {"this_property": ["r²SCAN single point with electric field gradients (12 atoms, 1,764 k-points): 7 s on 16 vCPUs (AMD EPYC).", "r²SCAN single point with electric field gradients (12 atoms, 867 k-points): 10 s on 4 vCPUs (AMD EPYC).", "r²SCAN single point (12 atoms, 867 k-points): 13 s on 4 vCPUs (AMD EPYC).", "Together these used 3.4 vCPU-minutes."]}}